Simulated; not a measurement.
{"formula": "CuCrSnS4", "space_group": "Imma", "property": "surface energy and band edges", "of": {"face": "(0 1 1)", "terminations": ["Sn, with Cu at 0.69 Å beneath it as cut", "Cu, with 4 S at 0.88 Å beneath it as cut"]}, "method": {"name": "r²SCAN on a slab", "program": "dft"}, "notes": ["The cut breaks 6.7 Sn–S (2.54 to 2.56 Å) and 4.5 Cu–S (2.30 Å) bonds per nm², for the two new faces together.", "The slab's two sides differ, so its energy and stress are their means, and any pair of numbers is in the order of the terminations.", "The slab is bare and stoichiometric. A learned potential (PET-OMat) chose its cut.", "The values leave out spin–orbit coupling.", "The remaining notes are on the crystal's structure and ground state.", "r²SCAN can choose the wrong magnetic order, or give one to a crystal that really has none."], "caution": "Some of these results are doubtful; see the notes after them.", "values": {"mean_surface_energy_J_per_m2": null, "ionisation_energy_eV": null, "electron_affinity_eV": null}, "structure": {"cell": {"a": 7.147, "b": 7.283, "c": 10.155}, "sites": [["Cu", "4e", 0, 0.25, 0.6331], ["Cr", "4c", 0.25, 0.25, 0.25], ["Sn", "4a", 0, 0, 0], ["S", "8h", 0, 0.0213, 0.25], ["S", "8i", 0.2487, 0.25, 0.4891]], "relaxed_in": "r²SCAN", "starting_structure": "a calculated one from the Materials Project", "slab": {"atoms": 84, "thickness_A": 17.8, "surface_cell": {"a": 7.15, "b": 12.5, "gamma": 90.0}}}, "ground_state": {"method": "r²SCAN", "program": "dft", "energy_above_hull_meV_per_atom": 0, "magnetic_order": "antiferromagnetic"}, "notes_on_the_results": {"notes": ["As cut, the slab has an electric field inside, from a polar cut or from charge that passes between its sides, and it wasn't relaxed. Another termination of this face needn't have one. Such a field tilts a slab's levels, and makes its energy depend on its thickness. So its figures are unreliable, and none is given as a value.", "The remaining notes are on the crystal's structure and ground state.", "Without a U, the gap in r²SCAN of a compound with moments on an open d shell can be several times too narrow."], "on_the_method": {"known_error": "None applies, since it gives no value."}}, "run_times": {"this_property": ["The learned potential PET-OMat, first guess at the structure, which DFT may not use (28 atoms): 14 s on 4 vCPUs (Intel Xeon).", "The learned potential PET-OMat, screening and relaxations of candidate slabs, 4 runs: from 2.0 min (at most 96 atoms, 1 face) to 4.7 min (at most 197 atoms, 5 faces) on 16 vCPUs, summing to 13 min.", "r²SCAN single point, 18 runs (spin-polarised): from 19 s (28 atoms, 72 k-points) to 17 min (84 atoms, 64 k-points, cell with vacuum) on 16 vCPUs, summing to 63 min.", "r²SCAN single point (56 atoms, 40 k-points, spin-polarised, cell with vacuum): 7 s on one H100 GPU.", "r²SCAN single point (28 atoms, 63 k-points, spin-polarised): 1.7 min on 4 vCPUs (Intel Xeon Platinum 8375C).", "r²SCAN single point (112 atoms, 36 k-points, spin-polarised, cell with vacuum): 9.8 min on 32 vCPUs (Intel Xeon).", "r²SCAN relaxation in a fixed cell, 6 runs (spin-polarised, cell with vacuum): from 57 s (56 atoms, 16 k-points, 5 steps) to 7.5 min (84 atoms, 16 k-points, 5 steps) on 16 vCPUs, summing to 27 min.", "r²SCAN relaxation in a fixed cell (56 atoms, 18 k-points, spin-polarised, cell with vacuum, 4 steps): 7 s on one H100 GPU.", "HSE06 single point with band energies (28 atoms, 18 k-points, bands at 2 k-points, spin-polarised): 86 s on 32 vCPUs (Intel Xeon).", "r²SCAN single point with band energies (28 atoms, 18 k-points, bands at 1 k-point, spin-polarised): 45 s on 4 vCPUs (Intel Xeon).", "r²SCAN single point with band energies, 3 runs (spin-polarised): from 16 s (28 atoms, 32 k-points, bands at 1 k-point) to 14 min (112 atoms, 9 k-points, bands at 14 k-points, cell with vacuum) on 16 vCPUs, summing to 17 min.", "HSE06 single point, 3 runs (spin-polarised, cell with vacuum): from 18 min (56 atoms, 9 k-points) to 30 min (84 atoms, 4 k-points) on 16 vCPUs (Intel Xeon), summing to 71 min.", "Together these used 57 vCPU-hours and 14 s of an H100.", "These runs were for 5 cuts of its faces together."]}}